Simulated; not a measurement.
{"formula": "LiAsF6", "space_group": "R-3", "property": "point defect", "of": {"defect": "F vacancy"}, "method": {"name": "HSE06 supercell at one k-point, with the atoms held where r²SCAN left them after a search in PBEsol, and corrected for its size", "program": "VASP 6.6.1, with our DFT code for the band gap and the permittivities, and pydefect 0.10.1 for the correction", "known_error": "Seven anion vacancies' levels were 0.5 eV from measured ones on average."}, "notes": ["Charges from +1 to −1 were calculated, in a supercell of 64 atoms whose images lie 9.9 Å apart. There, at one mean-value k-point, away from Γ, VASP relaxed seven defect structures with PBEsol, and then, with r²SCAN, the best at each charge that the defect held. A relaxation stops, often at its first step in the second functional, once it is predicted to gain under 4 meV more in the first or 8 meV in the second, and that gain is counted. One that runs out of steps may have up to 50 meV left. The size correction (after Kumagai and Oba) uses a static permittivity of 4.9 to 5.4 by axis.", "The remaining notes are on the crystal's structure and ground state.", "The gap of a halide in r²SCAN is typically 25 to 35% too narrow, by our tests."], "caution": "Some of these results are doubtful; see the notes after them.", "values": {"host_band_gap_eV": 8.38, "stable_charges": [1, 0, -1], "transition_levels": [{"charges": "+1/0", "above_valence_band_eV": 4.85, "below_conduction_band_eV": 3.53}, {"charges": "0/-1", "above_valence_band_eV": 5.75, "below_conduction_band_eV": 2.63}]}, "structure": {"cell": {"a": 4.943, "c": 13.069}, "sites": [["Li", "3a", 0, 0, 0], ["As", "3b", 0, 0, 0.5], ["F", "18f", 0.0289, 0.4009, 0.2435]], "relaxed_in": "r²SCAN", "starting_structure": "a calculated one from the Materials Project"}, "ground_state": {"method": "r²SCAN", "program": "our DFT code", "energy_above_hull_meV_per_atom": 0, "magnetic_order": "none"}, "repeats": [{"of": "the study of a defect in HSE06", "report": ["Our DFT code repeated one HSE06 run for each charge that counts, on the structure that was picked from VASP's runs, with its own PAW files. Counting from the valence-band top, it has (+1/0) at 4.98 eV (4.85 eV); (0/−1) at 5.80 eV (5.75 eV). VASP's values are in brackets. The gap, the step from the supercell's k-point to the true valence-band top and the permittivity weren't repeated. Our DFT code's orbitals weren't examined, so VASP's runs decide which states count."], "run_times": {"this_calculation": ["Our DFT code, HSE06 single point, 4 runs (1 k-point): from 28 s (63 atoms, charged cell) to 76 s (63 atoms, spin-polarised) on 16 vCPUs (Intel Xeon), summing to 3.4 min.", "pydefect, finite-size charge corrections, 2 runs: 2 s each on 4 vCPUs (AMD EPYC).", "Our DFT code, r²SCAN single point with band energies (8 atoms, 6×6×6 k-mesh, bands at 26 k-points): 11 s on 4 vCPUs (Intel Xeon).", "Together these used 55 vCPU-minutes."]}}], "notes_on_the_results": {"notes": ["VASP then ran HSE06 on three of the defect's structures and on the perfect cell, with the atoms held. Those are the states that were stable in r²SCAN or might become so, and the hybrid hasn't tested any other charge. The valence-band top is the perfect cell's highest level, moved by r²SCAN's step from its k-point to the true top, and the gap of 8.4 eV is HSE06's by our DFT code.", "As the Fermi level rises through the gap, the defect's charge goes from +1 to 0, then −1. (+1/0) lies 4.85 eV above the valence-band top and 3.53 eV below the conduction-band bottom. (0/−1) lies 5.75 eV above the valence-band top and 2.63 eV below the conduction-band bottom.", "Counting from the valence-band top, the study from r²SCAN's energies, in the same gap, has (+1/0) at 4.70 eV; (0/−1) at 5.78 eV.", "At a charge of +1, its nearest As (at first 1.74 Å away) moves about 0.3 Å outwards, and its nearest Li (at first 2.02 Å away) moves about 0.25 Å outwards. At a charge of 0, with one unpaired electron and 39% of the atoms' spin on one As, its nearest As (at first 1.74 Å away) moves by under 0.05 Å on average, and its nearest Li (at first 2.02 Å away) moves about 0.25 Å outwards. At a charge of −1, its nearest As (at first 1.74 Å away) moves about 0.25 Å inwards, and its nearest Li (at first 2.02 Å away) moves about 0.15 Å outwards.", "At a charge of −1, HSE06 leaves a force of 0.8 eV/Å, net of any in the perfect cell, on an atom, so that state might gain up to some tenths of an eV by relaxing.", "HSE06 often makes so wide a gap too narrow, by a few tenths of an eV or, in the widest, by over 2 eV, so levels may lie further from one edge or both than is given, and one just inside the true gap may be missed."]}, "run_times": {"this_property": ["Our DFT code, r²SCAN single point (8 atoms, 100 k-points): 5 s on 4 vCPUs (Intel Xeon).", "Our DFT code, HSE06 single point with band energies (8 atoms, 4×4×4 k-mesh, bands at 2 k-points): 12 s on 16 vCPUs (Intel Xeon).", "Our DFT code, r²SCAN single point with band energies (8 atoms, 6×6×6 k-mesh, bands at 4 k-points): 7 s on 4 vCPUs (Intel Xeon).", "Our DFT code, r²SCAN DFPT Γ-point phonons, permittivity and Born charges with their ground state (8 atoms, 100 k-points, further k-points of its own for the field's response): 9 s on 16 vCPUs (AMD EPYC).", "pydefect, finite-size charge corrections, 8 runs: 1 to 3 s each on 4 vCPUs, summing to 18 s.", "Its runs, timed or not, include those on the perfect crystal, and the semilocal search for the defect's structures."]}}